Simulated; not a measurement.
{"formula": "LaY3Au4", "space_group": "R-3m", "property": "Bader charges", "method": {"name": "r²SCAN, with Bader's analysis of the density", "program": "our DFT code", "known_error": "In our tests on over 100 crystals, our DFT code's and VASP's mean charges of an element differed by 0.01 e in the median, and by about 0.3 e at most, in perchlorates, where our DFT code's match a calculation with all the electrons."}, "notes": ["A Bader charge is not an oxidation state: in a salt it's usually smaller, and in an alloy it also counts how the atoms share the space.", "Our own script averages the atoms' charges, and gives any maximum of the density on a bond between two like atoms of a non-metal or metalloid to those atoms.", "Electrons between the atoms, as in an electride, count as an atom's unless the density has a maximum there.", "The values leave out spin–orbit coupling."], "values": {"mean_charges_e": {"La": 1.47, "Y": 1.73, "Au": -1.67}, "mean_basin_volumes_Å3": {"La": 22.4, "Y": 15.9, "Au": 30.8}}, "structure": {"cell": {"a": 5.087, "c": 25.834}, "sites": [["La", "3a", 0, 0, 0], ["Y", "3b", 0, 0, 0.5], ["Y", "6c", 0, 0, 0.2475], ["Au", "6c", 0, 0, 0.1275], ["Au", "6c", 0, 0, 0.3846]], "relaxed_in": "r²SCAN", "starting_structure": "a calculated one from the Alexandria database"}, "ground_state": {"method": "r²SCAN", "program": "our DFT code", "energy_above_hull_meV_per_atom": 59, "magnetic_order": "none"}, "run_times": {"this_property": ["Our DFT code, r²SCAN single point with Bader charges (8 atoms, 500 k-points): 19 s on 4 vCPUs (AMD EPYC)."]}}